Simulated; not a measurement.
{"formula": "Tl(NO3)2", "space_group": "P1", "property": "band gap under pressure", "method": {"name": "r²SCAN, from cells of slightly less and more volume with the shape and atoms relaxed, at 0 K", "program": "dft", "known_error": "In our tests of r²SCAN on nine mostly stiff crystals without moments, the gap's dE/d ln V was on average 1.0 eV from the measured one and its dE/dP 7 meV per GPa, though a soft crystal's error per GPa can be many times that."}, "notes": ["The slopes leave out spin–orbit coupling, which can change them.", "The remaining notes are on the crystal's structure and ground state.", "The gap in r²SCAN is typically 20 to 30% too narrow, by our tests."], "caution": "Some of these results are doubtful; see the notes after them.", "structure": {"cell": {"a": 5.044, "b": 7.698, "c": 7.822, "alpha": 82.26, "beta": 68.27, "gamma": 68.85}, "sites": [["Tl", "1a", 0, 0, 0], ["Tl", "1a", 0.5113, 0.4704, 0.4539], ["N", "1a", 0.4126, 0.6595, 0.8512], ["N", "1a", 0.3638, 0.2555, 0.1022], ["N", "1a", 1.0375, 0.1703, 0.6477], ["N", "1a", 0.8549, 0.8223, 0.3395], ["O", "1a", 0.2129, 0.1447, 0.7421], ["O", "1a", -0.0172, 0.9412, 0.318], ["O", "1a", 0.1863, 0.7429, 0.7988], ["O", "1a", 0.1394, 0.3939, 0.1358], ["O", "1a", 0.4405, 0.7412, 0.9713], ["O", "1a", 0.3791, 0.1022, 0.0553], ["O", "1a", 0.5936, 0.5084, 0.7886], ["O", "1a", 0.609, 0.2635, 0.1153], ["O", "1a", 0.8177, 1.116, 0.7134], ["O", "1a", 0.772, 0.8037, 0.2084], ["O", "1a", 0.8125, 0.7253, 0.4778], ["O", "1a", 1.0985, 0.2496, 0.4979]], "relaxed_in": "r²SCAN", "starting_structure": "a guess, made by putting other elements into another crystal's structure, and relaxing or resizing it with learned potentials"}, "values": {"gap_slope_with_pressure_meV_per_GPa": 53.7, "gap_slope_with_log_volume_eV": -0.53, "least_direct_gap_slope_with_log_volume_eV": 0.01, "hydrostatic_bulk_modulus_GPa": 9.8}, "ground_state": {"method": "r²SCAN", "program": "dft", "energy_above_hull_meV_per_atom": 0, "band_gap_eV": 2.62, "band_gap_with_spin_orbit_eV": 2.63, "magnetic_order": "none"}, "notes_on_the_results": {"notes": ["With 2% less and more volume (steps of 0.02 in ln V), and the shape and atoms relaxed, the pressure changes by +0.22 and −0.17 GPa, which is a bulk modulus of 9.8 GPa. Each 1% of volume changes a by 0.39%, b by 0.27% and c by 0.30%, and the angles too.", "The r²SCAN gap changes by +10 meV when squeezed and by −12 meV when stretched, so dE/d ln V is −0.53 eV and dE/dP is 53.7 meV per GPa.", "The least direct gap changes by −1 meV when squeezed and by −1 meV when stretched, so its dE/d ln V is 0.01 eV and its dE/dP is −1.4 meV per GPa. The two sides differ, so that slope is rough.", "A slope of under 1 eV in the volume is within the method's error, so even its sign is unsure.", "The remaining notes are on the crystal's structure and ground state.", "The crystal's relaxation moved far from the starting structure."]}, "run_times": {"this_property": ["r²SCAN relaxation in a fixed cell, 11 runs (18 atoms, 168 k-points): from 29 s (1 step) to 3.2 min (12 steps) on 16 vCPUs, summing to 11 min.", "r²SCAN single point with band energies, 3 runs (18 atoms, 45 k-points, bands at 96 k-points): 13 to 22 s each on 16 vCPUs (Intel Xeon), summing to 56 s.", "Together these used 3.2 vCPU-hours."]}}